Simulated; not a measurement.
{"formula": "BaSrNi4Ge2", "space_group": "P-6m2", "property": "surface energy and work function", "of": {"face": "(1 0 -1 0)", "terminations": ["BaNi2, with SrNi2 at 1.19 Å beneath it as cut", "2 Ge, with SrNi2 at 1.19 Å beneath it as cut"]}, "method": {"name": "r²SCAN on a slab", "program": "dft", "known_error": "In our r²SCAN tests, work functions were 0.2 eV too low on average and up to 0.7 (37 faces of 16 crystals), and five elements' mean surface energies within 21% of measurement; compounds' are untested."}, "notes": ["The slab has no spin, so any moment that Ni would take up at the face is left out.", "The surface stress is rough: in our test on one face of a metal, it went from 0.8 to 1.9 N/m with the mesh and the thickness.", "The cut breaks 13.5 Ni–Ge (2.40 Å), 9.0 Ba–Ge (3.67 Å), 4.5 Ba–Ni (3.41 Å), 4.5 Ni–Ni (2.46 Å), 4.5 Sr–Ge (3.53 Å) and 4.5 Sr–Ni (3.30 Å) bonds per nm², for the two new faces together.", "The slab's two sides differ, so its energy and stress are their means, and any pair of numbers is in the order of the terminations.", "The slab is bare and stoichiometric. A learned potential (PET-OMat) chose its cut and starting positions, from which r²SCAN relaxed it, with its middle held. A reconstruction may have been missed, and no other thickness was tried."], "caution": "Some of these results are doubtful; see the notes after them.", "structure": {"cell": {"a": 4.112, "c": 10.798}, "sites": [["Ba", "1a", 0, 0, 0], ["Sr", "1d", "1/3", "2/3", 0.5], ["Ni", "2g", 0, 0, 0.2881], ["Ni", "2h", "1/3", "2/3", 0.2267], ["Ge", "2i", "2/3", "1/3", 0.2587]], "relaxed_in": "r²SCAN", "starting_structure": "a calculated one from the Open Quantum Materials Database", "slab": {"atoms": 24, "thickness_A": 10.7, "surface_cell": {"a": 4.11, "b": 10.8, "gamma": 90.0}}}, "values": {"mean_surface_energy_J_per_m2": 1.29, "work_function_eV": [2.68, 4.24], "mean_tensile_surface_stress_averaged_over_directions_N_per_m": 0.1, "outer_atoms_move_out_from_slab_middle_A": [{"Ba": 0.2, "Ni": -0.2}, {"Ge": -0.21}]}, "ground_state": {"method": "r²SCAN", "program": "dft", "energy_above_hull_meV_per_atom": 21, "magnetic_order": "none"}, "notes_on_the_results": {"notes": ["Those differ slightly, which adds to the error of any difference between the runs, and can by itself fail a check.", "Another cut of this face gives 1.28 J/m², as the mean of its two sides."]}, "run_times": {"this_property": ["The learned potential PET-OMat, first guess at the structure, which DFT may not use (8 atoms): 10 s on 4 vCPUs (AMD EPYC).", "The learned potential PET-OMat, screening and relaxations of candidate slabs, 3 runs (at most 112 atoms): from 57 s (1 face) to 3.8 min (13 faces) on 16 vCPUs (AMD EPYC), summing to 5.7 min.", "r²SCAN relaxation in a fixed cell, 6 runs (cell with vacuum): from 37 s (16 atoms, 54 k-points, 5 steps) to 9.2 min (64 atoms, 20 k-points, 6 steps) on 16 vCPUs (Intel Xeon), summing to 22 min.", "r²SCAN single point (16 atoms, 112 k-points, cell with vacuum): 1.8 min on 16 vCPUs (Intel Xeon).", "r²SCAN single point, 9 runs: from 51 s (24 atoms, 84 k-points, cell with vacuum) to 8.8 min (64 atoms, 35 k-points, cell with vacuum) on 16 vCPUs (Intel Xeon), summing to 27 min.", "r²SCAN single point, 2 runs (8 atoms): 3.3 min (1,596 k-points) and 4.9 min (1,400 k-points) on 4 vCPUs (Intel Xeon).", "Together these used 16 vCPU-hours.", "These runs were for 6 cuts of its faces together."]}}